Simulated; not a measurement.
{"compound": "Cr(C20H30Si)", "formula": "C20H30CrSi", "g_per_mol": 350.5, "ligands_with_charges_guessed_from_their_bond_lengths": {"C20H30Si": "Cc1c(C)c(C)[c-]([Si](C)(C)[c-]2c(C)c(C)c(C)c2C)c1C, bound by 10 C"}, "crystal": "The start is a measured structure (at 153 K, 2004, doi:10.1021/om049901x; COD 4063123). As it's used here, it's in P-1 and is made of molecules, with 4 C20H30CrSi in a primitive cell.", "method": "Plane-wave PAW DFT in VASP 6.6.1, at 520 eV, without spin–orbit coupling. rev-vdW-DF2 relaxed the crystal, with its cell and in its starting symmetry unless a mode at Γ proved clearly unstable, and the free molecule. r²SCAN-D4, r²SCAN+rVV10 and, in all but the dearest crystals, PBE0-D4 are single points on those structures. The compound is taken to stay this crystal and to evaporate whole: melting, other crystal forms, the loss of a ligand and decomposition weren't calculated, so a value doesn't show that it can be sublimed. Each molecule is in a cube that keeps it over 9 Å from its images, with a dipole correction. The crystal's k-mesh is 2×2×1 for its energies, in a primitive cell of 10.2×12.6×15.2 Å, and repeats over at least 10.5 Å for its relaxation. PBE0's exact exchange is cut off at 7 Å in both phases. No larger or smaller molecule was tried in the vapour. Its vibrations weren't calculated, so it has no vapour pressure, and the crystal's stability is untested.", "known_errors": ["In a check against measurements, rev-vdW-DF2 met our marks for enthalpies and temperatures, but missed our mark for changes between like compounds. They're mostly halides, carbonyls, cyclopentadienyls and β-diketonates, with no amide or alkoxide. Some vibrations, single points and gases' shapes were redone after its first scores.", "On 69 measured crystals the enthalpy's mean error was 13% in rev-vdW-DF2, 13% in r²SCAN-D4, 19% in r²SCAN+rVV10 and 11% in PBE0-D4, with biases of +8%, +3%, +17% and +3%. Part of that is the measurements', as two of one compound differ by 13% on average, in the 39 that have several. In rev-vdW-DF2 the change between 92 like pairs was off by 14 kJ/mol (81% of its mean size), with the right sign in 40 of the 53 changes of 10 kJ/mol or more.", "On 29, the kelvins at which a measured pressure is reached were off by 8%, 12%, 8% and 12%, in that order of methods, and the pressures by a mean 1.0, 1.6, 1.0 and 1.7 powers of ten. For the 16 metal-organics, hypothetical packings included, log10 of the calculated pressure over the measured one averaged +1.2, +1.9, +0.1 and +2.4, and 9 M(acac)3's entropies of sublimation were 12 to 20% too high, which r²SCAN+rVV10's high enthalpies offset.", "Hypothetical packings were off by 24% in 25 enthalpies and 15% in 6 temperatures, in rev-vdW-DF2. The worst temperature, ZrBr4's, was off by -44%.", "A second DFT program, our DFT code, repeated 44 early crystals' static energies on the same structures. It differed by a mean 1.5% in r²SCAN+rVV10, but was always lower in rev-vdW-DF2: by 4 to 7% for compounds with carbon, and by up to 18% for halides.", "In small crystals, 680 eV (six tested) or finer grids (five) moved the static energies by 0.6% at most. Another 3 Å on the least vacuum and the mesh's least repeat (eleven) moved them by up to 0.3%, or 2% in SbI3. A larger cell for the vibrations moved six crystals' entropies by up to 1.6%, and their lowest optical modes by up to 7%, but in 39 whose first cell had forces of over 0.04 eV/Å it moved the entropy by up to 6%, and in 17 of those a low mode by 10 to 58%. ", "For a random 30 early molecules of over 35 atoms, a longer search of the gas's shapes, from another seed, gained at most 0.6 kJ/mol (0.3% of the static energy). "], "spin": {"net_unpaired_electrons": "2", "about": "The lowest that was found in r²SCAN, for the molecule in its starting shape. It's held in both phases, with the crystal's molecules parallel.", "others_in_kJ_per_mol_above_it": {"0": 138, "4": 158}}, "sublimation": [{"change": "Cr(C20H30Si), crystal → Cr(C20H30Si), gas", "static_energy_kJ_per_mol": {"rev-vdW-DF2": 128.9, "r²SCAN-D4": 113.8, "r²SCAN+rVV10": 133.4, "PBE0-D4": 108.0, "range": "25.4 kJ/mol, 21% of their mean size"}, "enthalpy_at_298_K_kJ_per_mol_guessed_as_2RT_less": {"rev-vdW-DF2": 124.0, "r²SCAN-D4": 108.8, "r²SCAN+rVV10": 128.5, "PBE0-D4": 103.1, "range": "25.4 kJ/mol, 22% of their mean size"}}], "parts_of_the_first_static_energy_kJ_per_mol": {"parting_the_rigid_molecules_in_rev-vdW-DF2": 133.5, "their_relaxing_in_the_gas_in_rev-vdW-DF2": -4.5, "the_D4_term_of_r²SCAN-D4": 80.2, "the_D4_term_of_PBE0-D4": 128.9}, "in_rev-vdW-DF2": {"mean_bonds_Å": {"measured": {"Cr–C": 2.162}, "relaxed_crystal": {"Cr–C": 2.159}, "gas": {"Cr–C": 2.149}}, "crystal": {"density_g_per_cm3": 1.311, "short_contacts_between_molecules_Å": {"C···H": 2.63, "H···H": 2.17, "Si···H": 3.22}, "space_group": "P-1", "hall_symbol": "-P 1", "cell_Å_and_degrees": [10.164, 12.551, 15.157, 100.811, 106.258, 99.247], "fractional_sites": "Cr 0.1750 0.7404 0.4273; Cr 0.6882 0.7582 0.9290; Si 0.2471 0.6838 0.6030; Si 0.9324 0.8323 0.0887; C 0.4175 0.7925 0.3188; C 0.3012 0.9987 0.4048; C 0.9709 0.5530 0.2264; C 0.8310 0.7420 0.3147; C 0.4687 0.6454 0.4593; C 0.2651 0.9702 0.5990; C 0.1520 0.4714 0.3903; C 0.9354 0.7862 0.5325; C 0.3323 0.5694 0.6394; C 0.2200 0.7529 0.7161; C 0.3769 0.8104 0.4072; C 0.3245 0.9009 0.4457; C 0.9980 0.6034 0.3293; C 0.9387 0.6888 0.3681; C 0.3915 0.7369 0.4696; C 0.3030 0.8849 0.5326; C 0.0874 0.5696 0.4059; C 0.9909 0.7111 0.4695; C 0.3467 0.7822 0.5504; C 0.0833 0.6357 0.4956; C 0.5138 0.4862 0.8519; C 0.3701 0.6655 0.9475; C 0.7011 0.7630 0.7087; C 0.5568 0.9397 0.8078; C 0.8364 0.5468 0.9625; C 0.5956 0.8305 0.1210; C 0.9679 0.7436 0.8592; C 0.7295 0.0266 0.0206; C 0.9714 0.9460 0.1996; C 0.1002 0.7806 0.1134; C 0.5880 0.5870 0.9320; C 0.5236 0.6659 0.9746; C 0.7442 0.8192 0.8120; C 0.6800 0.8970 0.8559; C 0.7371 0.6181 0.9804; C 0.6305 0.7472 0.0514; C 0.8636 0.8058 0.8833; C 0.7573 0.9334 0.9555; C 0.7671 0.7186 0.0577; C 0.8756 0.8783 0.9745; H 0.5328 0.8045 0.3364; H 0.3842 0.8507 0.2758; H 0.3708 0.7072 0.2738; H 0.2886 0.9798 0.3286; H 0.3918 0.0705 0.4402; H 0.2065 0.0256 0.4131; H 0.9114 0.4654 0.2059; H 0.9099 0.5984 0.1806; H 0.0696 0.5516 0.2095; H 0.7268 0.7092 0.3207; H 0.8196 0.7254 0.2387; H 0.8559 0.8330 0.3431; H 0.5828 0.6813 0.4776; H 0.4334 0.5935 0.3860; H 0.4577 0.5904 0.5064; H 0.1810 0.9351 0.6248; H 0.3571 0.0130 0.6620; H 0.2293 0.0344 0.5639; H 0.0714 0.3928 0.3685; H 0.2325 0.4676 0.4544; H 0.2010 0.4726 0.3340; H 0.8241 0.7495 0.5225; H 0.9391 0.8686 0.5164; H 0.9935 0.7993 0.6080; H 0.4259 0.6069 0.7026; H 0.3649 0.5171 0.5866; H 0.2562 0.5137 0.6598; H 0.3188 0.7659 0.7747; H 0.1388 0.6958 0.7307; H 0.1902 0.8335 0.7183; H 0.5065 0.4100 0.8784; H 0.5686 0.4758 0.7986; H 0.4056 0.4905 0.8151; H 0.3247 0.6415 0.0012; H 0.3105 0.6061 0.8792; H 0.3507 0.7483 0.9419; H 0.7797 0.7958 0.6769; H 0.5989 0.7759 0.6688; H 0.6936 0.6725 0.6968; H 0.4782 0.9386 0.8454; H 0.5036 0.8914 0.7341; H 0.5909 0.0273 0.8063; H 0.9373 0.5945 0.9632; H 0.7899 0.4862 0.8930; H 0.8608 0.4988 0.0168; H 0.5688 0.7922 0.1757; H 0.5038 0.8607 0.0856; H 0.6826 0.9033 0.1585; H 0.9161 0.6611 0.8107; H 0.0297 0.7904 0.8236; H 0.0437 0.7318 0.9223; H 0.7643 0.1071 0.0052; H 0.7863 0.0343 0.0954; H 0.6165 0.0160 0.0124; H 0.0148 0.9134 0.2617; H 0.8830 0.9810 0.2101; H 0.0538 0.0145 0.1986; H 0.1177 0.7559 0.1813; H 0.1883 0.8505 0.1233; H 0.1049 0.7099 0.0603"}, "gas": {"Cr(C20H30Si)": {"search": "The learned potential OrbMol-v2 relaxed 24 shaken starts, with any groups turned, and no other isomer tried. DFT relaxed the shape that it has in the crystal's start, and the potential's lowest. They ended within 0.3 kJ/mol.", "ligand_atoms_at_bonding_distance": "Cr has 10 C", "dipole_D_in_r²SCAN": 1.62, "structure_Å": "Cr -0.032 -0.382 0.383; Si 0.133 1.583 -1.587; C -2.621 -2.516 0.598; C -2.300 -0.272 2.863; C 2.022 -3.043 0.462; C 2.343 -0.798 2.726; C -1.963 -1.256 -2.171; C -1.440 2.401 1.519; C 1.503 -1.649 -2.273; C 2.026 2.008 1.416; C 0.057 1.406 -3.464; C 0.350 3.447 -1.404; C -2.123 -1.117 0.401; C -1.980 -0.120 1.407; C 1.838 -1.567 0.284; C 1.981 -0.569 1.291; C -1.738 -0.556 -0.864; C -1.502 1.089 0.795; C 1.516 -0.925 -0.960; C 1.751 0.720 0.700; C -1.346 0.847 -0.648; C 1.461 0.528 -0.731; H -3.696 -2.591 0.355; H -2.496 -2.851 1.638; H -2.092 -3.231 -0.051; H -2.278 -1.325 3.178; H -3.308 0.119 3.089; H -1.589 0.283 3.495; H 3.037 -3.355 0.156; H 1.886 -3.348 1.509; H 1.310 -3.617 -0.151; H 3.425 -0.644 2.891; H 2.104 -1.822 3.049; H 1.813 -0.103 3.395; H -3.032 -1.207 -2.452; H -1.687 -2.321 -2.121; H -1.396 -0.803 -2.991; H -0.831 3.142 0.989; H -2.453 2.831 1.622; H -1.026 2.292 2.534; H 2.537 -1.839 -2.616; H 1.005 -1.075 -3.062; H 0.998 -2.625 -2.200; H 3.115 2.199 1.458; H 1.659 1.988 2.455; H 1.569 2.869 0.918; H -0.780 2.019 -3.836; H -0.069 0.395 -3.866; H 0.988 1.818 -3.889; H -0.504 3.945 -1.893; H 1.264 3.745 -1.945; H 0.425 3.844 -0.386"}}}, "run_times": ["r²SCAN single point on a molecule, to choose its spin, in VASP, 3 runs (52 atoms): 113 to 198 s each on 16 vCPUs (AMD EPYC, Intel Xeon).", "rev-vdW-DF2 relaxation of a crystal and its cell in VASP (208 atoms): 5,008 s on 32 vCPUs (AMD EPYC).", "single points on a crystal, up to r²SCAN+rVV10, in VASP (208 atoms): 4,265 s on 32 vCPUs (AMD EPYC).", "single points on a crystal, up to PBE0, in VASP (208 atoms): 16,822 s on 32 vCPUs (AMD EPYC).", "rev-vdW-DF2 single point on a molecule in its crystal's shape, in VASP, 2 runs (52 atoms): 164 to 226 s each on 16 vCPUs (AMD EPYC).", "a search of a molecule's shapes, with the learned potential OrbMol-v2 (52 atoms): 219 s on 8 vCPUs (AMD EPYC).", "rev-vdW-DF2 relaxation of a molecule in VASP, 2 runs (52 atoms): 1,265 to 1,532 s each on 16 vCPUs (Intel Xeon).", "single points on a molecule, up to r²SCAN+rVV10, in VASP (52 atoms): 832 s on 16 vCPUs (Intel Xeon).", "single points on a molecule, up to PBE0, in VASP (52 atoms): 964 s on 16 vCPUs (Intel Xeon)."]}